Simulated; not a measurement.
{"material": "amorphous Mg₀.₉Hf₀.₁O₀.₆₇N₀.₂₉ on GaN", "family": "amorphous insulators on GaN and silicon carbide", "design": {"channel": "GaN", "host": "Mg", "guest": "Hf", "share": 0.1, "nitrogen": 0.3}, "what": "one cell of amorphous Mg₀.₉Hf₀.₁O₀.₆₇N₀.₂₉", "formula": "Hf7Mg62N20O46", "method": "Quenched from the melt with the learned potential PET-MAD, which also gave the vibrations, and relaxed with its cell in r²SCAN (our DFT code). The gap with vibrations is from one snapshot, so its difference from the gap at rest is noisy. A gap is at Γ. It passes over one filled level for every 20 anions, and up to as many empty ones that are spread over fewer than ten atoms. The optical permittivity is from r²SCAN in VASP.", "check_against_measurements": {"summary": "Barriers for holes were compared with 18 photoemission values from three groups, mostly of simple oxides on GaN. A change of insulator within one group's values was 0.63 eV off, against 1.03 eV for predicting no change, but among the metal oxides alone it was hardly better than predicting no change. Barriers for electrons failed the same check (1.6 eV off, no better than no change), and oxynitrides, the interface's own dipole and the other properties are unchecked.", "properties": {"barrier for holes": {"bar": "missed, with an error in a change of 0.63 eV, where 0.5 was allowed and predicting no change gives 1.03", "least_change_taken_as_resolved": "0.65 eV"}}, "failed": {"barrier for electrons": "an error in a change of 1.63 eV, against a bar of 0.50 and 1.60 for predicting no change"}}, "known_limit": "Against 12 measured cases on GaN and SiC, ten of this method's conduction edges were within about 0.8 eV, as often high as low. MgO's was about 3 eV too low, and that of an oxide of Al and Ti 1.5 eV too high. So a change in the barrier for electrons between insulators was no better than predicting none.", "caveats": ["By our own rule, a cell is partly crystallised if its cations' strongest Bragg peak is over half a perfect crystal's. Glassy ones have 0.15 to 0.4 of it, and some lie between.", "The hybrid's gaps of these glasses can miss those of real films by about 2 eV either way. Silica's is 9.9 eV against a measured 8.9 (Afanas'ev and Stesmans, 2000), and MgO's barriers on GaN are 2.3 eV for holes and 0.1 for electrons, against a measured 1.2 and 2.8 (Supardan and colleagues, 2019)."], "quench_ps": 14.1, "partly_crystallised": false, "density_g_cm3": 3.938, "optical_permittivity_zz": 3.754, "gap_ev": {"r2scan": 2.354, "hse06": 3.039, "dielectric_dependent_pbe0": 3.885, "dielectric_dependent_pbe0_with_vibrations": 3.844}, "cations": {"Hf": {"anions_around": 5.571, "median_bond_angstrom": 2.122}, "Mg": {"anions_around": 4.484, "median_bond_angstrom": 2.07}}, "largest_force_left_ev_angstrom": 0.024, "structure_from_learned_potential": {"lattice_angstrom": [[11.66, 0.0, 0.0], [0.0, 11.66, 0.0], [0.0, 0.0, 11.66]], "sites_fractional": [["Hf", 0.6193, 0.8604, 0.4445], ["Mg", 0.7674, 0.8177, 0.7075], ["O", 0.5, 0.1395, 0.7128], ["Mg", 0.1218, 0.7752, 0.9281], ["O", 0.0047, 0.2396, 0.2341], ["N", 0.9917, 0.7787, 0.3314], ["N", 0.7346, 0.535, 0.9512], ["O", 0.2849, 0.5911, 0.4681], ["Mg", 0.9316, 0.496, 0.4105], ["Mg", 0.7013, 0.0396, 0.6724], ["O", 0.4669, 0.504, 0.0084], ["O", 0.9919, 0.9933, 0.1973], ["O", 0.3017, 0.0562, 0.5595], ["N", 0.0492, 0.3322, 0.5537], ["Mg", 0.2513, 0.7061, 0.1006], ["O", 0.0591, 0.5683, 0.4958], ["O", 0.6097, 0.7134, 0.1449], ["Hf", 0.1873, 0.4514, 0.5283], ["Mg", 0.6695, 0.9918, 0.227], ["O", 0.2012, 0.3581, 0.1281], ["N", 0.9663, 0.4909, 0.2394], ["O", 0.4853, 0.0309, 0.996], ["Mg", 0.2763, 0.0274, 0.908], ["Hf", 0.0102, 0.231, 0.4094], ["Mg", 0.3522, 0.7139, 0.5632], ["Mg", 0.6502, 0.0963, 0.0057], ["Mg", 0.6038, 0.554, 0.09], ["Mg", 0.8187, 0.9778, 0.8914], ["O", 0.6305, 0.0293, 0.5067], ["Mg", 0.031, 0.3942, 0.0982], ["Mg", 0.487, 0.7998, 0.7332], ["O", 0.2414, 0.3615, 0.3897], ["Mg", 0.366, 0.9861, 0.1596], ["O", 0.7823, 0.7886, 0.8813], ["Mg", 0.0891, 0.9895, 0.0438], ["O", 0.4475, 0.2598, 0.2015], ["Mg", 0.1136, 0.8762, 0.2522], ["Mg", 0.4275, 0.1817, 0.0495], ["O", 0.8638, 0.4855, 0.6581], ["Hf", 0.1237, 0.3026, 0.7292], ["Mg", 0.411, 0.6226, 0.9035], ["O", 0.9665, 0.0843, 0.9552], ["Mg", 0.2842, 0.2114, 0.4956], ["Mg", 0.4354, 0.5832, 0.3809], ["Mg", 0.9454, 0.0577, 0.6197], ["Mg", 0.9293, 0.2453, 0.8944], ["Mg", 0.2135, 0.4773, 0.2629], ["N", 0.7157, 0.2266, 0.6048], ["O", 0.4244, 0.8709, 0.5786], ["N", 0.8513, 0.7093, 0.118], ["Mg", 0.4686, 0.0483, 0.5744], ["Mg", 0.3685, 0.2271, 0.7618], ["Mg", 0.6904, 0.4614, 0.3771], ["N", 0.843, 0.3275, 0.4235], ["O", 0.1377, 0.9337, 0.8853], ["N", 0.2446, 0.0953, 0.0786], ["N", 0.9124, 0.0911, 0.4538], ["Mg", 0.3649, 0.4558, 0.7189], ["O", 0.5259, 0.7462, 0.9031], ["N", 0.4036, 0.6263, 0.7104], ["Mg", 0.7073, 0.8024, 0.0377], ["Mg", 0.0644, 0.0599, 0.8047], ["Mg", 0.3694, 0.4091, 0.106], ["O", 0.3663, 0.8252, 0.1138], ["Mg", 0.2726, 0.926, 0.6722], ["N", 0.4917, 0.7423, 0.3933], ["N", 0.7005, 0.4457, 0.1995], ["Mg", 0.0372, 0.8209, 0.6837], ["N", 0.7538, 0.8689, 0.3272], ["Mg", 0.5099, 0.1355, 0.3203], ["Mg", 0.4164, 0.3541, 0.3489], ["Mg", 0.1096, 0.5302, 0.8995], ["O", 0.6043, 0.2642, 0.0066], ["Mg", 0.4902, 0.7916, 0.2253], ["Mg", 0.1463, 0.702, 0.415], ["N", 0.9773, 0.2008, 0.7256], ["O", 0.1821, 0.6401, 0.2393], ["Hf", 0.8705, 0.3135, 0.6313], ["O", 0.8554, 0.9629, 0.7186], ["O", 0.2116, 0.1627, 0.8152], ["N", 0.243, 0.6481, 0.9329], ["O", 0.6159, 0.9037, 0.7279], ["O", 0.1465, 0.4996, 0.7189], ["N", 0.6838, 0.1662, 0.2735], ["N", 0.7578, 0.9758, 0.0716], ["O", 0.9155, 0.7275, 0.6124], ["Mg", 0.7363, 0.6967, 0.2597], ["O", 0.4533, 0.2216, 0.4535], ["Mg", 0.5447, 0.5437, 0.6391], ["Mg", 0.1634, 0.0018, 0.4832], ["Mg", 0.3782, 0.8885, 0.4076], ["Mg", 0.5116, 0.3794, 0.9112], ["O", 0.7159, 0.7771, 0.5494], ["Mg", 0.7391, 0.4763, 0.7834], ["O", 0.3688, 0.2917, 0.9364], ["O", 0.2147, 0.8713, 0.3853], ["O", 0.0855, 0.3497, 0.9007], ["Hf", 0.7499, 0.1672, 0.4382], ["Mg", 0.7793, 0.6201, 0.5851], ["O", 0.1037, 0.8109, 0.094], ["Mg", 0.5312, 0.0154, 0.8214], ["O", 0.3771, 0.9264, 0.8168], ["N", 0.4878, 0.968, 0.287], ["O", 0.6901, 0.0904, 0.845], ["Mg", 0.9052, 0.1255, 0.1171], ["O", 0.6747, 0.6155, 0.7095], ["N", 0.5329, 0.3872, 0.7382], ["O", 0.8798, 0.2965, 0.0584], ["Hf", 0.0075, 0.6561, 0.1943], ["Mg", 0.5437, 0.3062, 0.5743], ["Mg", 0.8791, 0.873, 0.1556], ["O", 0.0907, 0.9787, 0.6406], ["Mg", 0.2325, 0.6578, 0.7552], ["O", 0.7927, 0.3223, 0.8194], ["O", 0.026, 0.6888, 0.8166], ["Mg", 0.8648, 0.7558, 0.4486], ["O", 0.1627, 0.1413, 0.3837], ["Mg", 0.1769, 0.1988, 0.2163], ["Mg", 0.6472, 0.2387, 0.7705], ["Mg", 0.6146, 0.2965, 0.1776], ["Mg", 0.7452, 0.3605, 0.9831], ["Mg", 0.2086, 0.2544, 0.9774], ["Mg", 0.9115, 0.9552, 0.3499], ["O", 0.3863, 0.4889, 0.2525], ["Mg", 0.6622, 0.6678, 0.8638], ["Mg", 0.8514, 0.3407, 0.2379], ["Mg", 0.0032, 0.5897, 0.6635], ["O", 0.9979, 0.5512, 0.0214], ["O", 0.7893, 0.5973, 0.415], ["N", 0.2811, 0.3284, 0.6391], ["O", 0.5408, 0.4598, 0.4705], ["Mg", 0.8324, 0.5309, 0.105], ["Mg", 0.4359, 0.8622, 0.9684], ["O", 0.199, 0.7703, 0.6372], ["Mg", 0.891, 0.6643, 0.9358]]}, "structure_after_r2scan": {"lattice_angstrom": [[11.808, -0.073, -0.056], [-0.073, 11.552, 0.112], [-0.056, 0.112, 11.663]], "sites_fractional": [["Hf", 0.6312, 0.8654, 0.4314], ["Mg", 0.754, 0.8217, 0.707], ["O", 0.5006, 0.1458, 0.703], ["Mg", 0.1212, 0.7705, 0.9281], ["O", 0.0066, 0.2419, 0.2349], ["N", 0.9964, 0.7817, 0.3289], ["N", 0.7359, 0.5357, 0.9485], ["O", 0.2844, 0.5996, 0.4631], ["Mg", 0.9305, 0.4976, 0.4146], ["Mg", 0.7006, 0.0461, 0.6688], ["O", 0.4741, 0.5077, 0.0064], ["O", 0.9972, 0.9963, 0.1957], ["O", 0.3018, 0.0671, 0.5849], ["N", 0.0522, 0.3348, 0.5529], ["Mg", 0.2516, 0.7046, 0.102], ["O", 0.0616, 0.57, 0.4962], ["O", 0.6143, 0.7181, 0.1346], ["Hf", 0.1904, 0.4549, 0.5307], ["Mg", 0.6769, 0.0007, 0.223], ["O", 0.1999, 0.3573, 0.1333], ["N", 0.9616, 0.4898, 0.2443], ["O", 0.4856, 0.0339, 0.9967], ["Mg", 0.2749, 0.0293, 0.9158], ["Hf", 0.0132, 0.2351, 0.4103], ["Mg", 0.3305, 0.7073, 0.5781], ["Mg", 0.6502, 0.0978, 0.0036], ["Mg", 0.6074, 0.5554, 0.0886], ["Mg", 0.8193, 0.9826, 0.8897], ["O", 0.6257, 0.0327, 0.4962], ["Mg", 0.028, 0.388, 0.112], ["Mg", 0.4824, 0.7968, 0.7276], ["O", 0.2464, 0.3672, 0.3946], ["Mg", 0.3679, 0.9853, 0.1605], ["O", 0.7741, 0.7939, 0.88], ["Mg", 0.0879, 0.9866, 0.0426], ["O", 0.4526, 0.262, 0.203], ["Mg", 0.1187, 0.8781, 0.2505], ["Mg", 0.429, 0.1858, 0.0525], ["O", 0.8542, 0.4873, 0.6509], ["Hf", 0.1231, 0.306, 0.7311], ["Mg", 0.4059, 0.6205, 0.9036], ["O", 0.9677, 0.0811, 0.9531], ["Mg", 0.2861, 0.2173, 0.4883], ["Mg", 0.4367, 0.5865, 0.3818], ["Mg", 0.9465, 0.056, 0.6211], ["Mg", 0.9334, 0.2465, 0.8945], ["Mg", 0.2195, 0.4769, 0.2627], ["N", 0.7185, 0.2226, 0.6056], ["O", 0.4043, 0.8607, 0.5768], ["N", 0.8529, 0.7112, 0.1177], ["Mg", 0.4727, 0.0248, 0.5836], ["Mg", 0.3393, 0.1759, 0.7121], ["Mg", 0.6892, 0.4645, 0.3807], ["N", 0.845, 0.3282, 0.4276], ["O", 0.1402, 0.9318, 0.8834], ["N", 0.2446, 0.0932, 0.0819], ["N", 0.9144, 0.0944, 0.4557], ["Mg", 0.3806, 0.4317, 0.7318], ["O", 0.5172, 0.748, 0.8911], ["N", 0.3951, 0.6108, 0.7126], ["Mg", 0.7186, 0.8086, 0.0389], ["Mg", 0.0647, 0.0608, 0.8069], ["Mg", 0.3693, 0.413, 0.1011], ["O", 0.3689, 0.8241, 0.1111], ["Mg", 0.2601, 0.9194, 0.6871], ["N", 0.5123, 0.7404, 0.3833], ["N", 0.6995, 0.4521, 0.2042], ["Mg", 0.0322, 0.8156, 0.6894], ["N", 0.7643, 0.8745, 0.3194], ["Mg", 0.5162, 0.1344, 0.327], ["Mg", 0.4216, 0.3573, 0.346], ["Mg", 0.1008, 0.524, 0.9077], ["O", 0.609, 0.2652, 0.0068], ["Mg", 0.4986, 0.7927, 0.2162], ["Mg", 0.1444, 0.6998, 0.408], ["N", 0.979, 0.2003, 0.7265], ["O", 0.1797, 0.6388, 0.2397], ["Hf", 0.8699, 0.3141, 0.6318], ["O", 0.8479, 0.9651, 0.7174], ["O", 0.2102, 0.1622, 0.8203], ["N", 0.2389, 0.6404, 0.9378], ["O", 0.5995, 0.9145, 0.7097], ["O", 0.1327, 0.4948, 0.7232], ["N", 0.6882, 0.1729, 0.2743], ["N", 0.7642, 0.9834, 0.0713], ["O", 0.9177, 0.7263, 0.6082], ["Mg", 0.7345, 0.6922, 0.2581], ["O", 0.451, 0.2234, 0.4511], ["Mg", 0.5414, 0.5452, 0.6364], ["Mg", 0.1755, 0.0005, 0.4886], ["Mg", 0.3871, 0.8679, 0.4014], ["Mg", 0.5162, 0.3784, 0.9143], ["O", 0.7245, 0.7888, 0.5445], ["Mg", 0.7285, 0.4771, 0.777], ["O", 0.368, 0.3071, 0.9532], ["O", 0.2227, 0.8739, 0.384], ["O", 0.0841, 0.3454, 0.905], ["Hf", 0.7544, 0.1686, 0.4386], ["Mg", 0.776, 0.6279, 0.5832], ["O", 0.108, 0.8113, 0.093], ["Mg", 0.5288, 0.022, 0.819], ["O", 0.3748, 0.9365, 0.817], ["N", 0.4934, 0.9671, 0.2831], ["O", 0.6859, 0.0887, 0.8433], ["Mg", 0.9017, 0.1214, 0.1116], ["O", 0.6688, 0.6298, 0.7067], ["N", 0.5536, 0.3929, 0.7408], ["O", 0.8775, 0.293, 0.059], ["Hf", 0.0068, 0.6539, 0.193], ["Mg", 0.543, 0.2953, 0.5796], ["Mg", 0.8794, 0.8729, 0.1678], ["O", 0.0894, 0.9745, 0.6407], ["Mg", 0.2275, 0.6384, 0.7626], ["O", 0.7978, 0.3236, 0.8163], ["O", 0.0171, 0.6872, 0.8216], ["Mg", 0.8708, 0.7582, 0.445], ["O", 0.1638, 0.1409, 0.3884], ["Mg", 0.1735, 0.1929, 0.2163], ["Mg", 0.6514, 0.2413, 0.7706], ["Mg", 0.6155, 0.3011, 0.1764], ["Mg", 0.7504, 0.3602, 0.9764], ["Mg", 0.2116, 0.2584, 0.9806], ["Mg", 0.9242, 0.9619, 0.3508], ["O", 0.3874, 0.4947, 0.2493], ["Mg", 0.6555, 0.6686, 0.8669], ["Mg", 0.8444, 0.3384, 0.2429], ["Mg", 0.9984, 0.587, 0.6606], ["O", 0.9941, 0.5487, 0.0275], ["O", 0.7896, 0.6014, 0.4142], ["N", 0.2795, 0.3272, 0.6402], ["O", 0.5399, 0.4607, 0.4704], ["Mg", 0.8315, 0.5296, 0.1062], ["Mg", 0.4377, 0.8635, 0.9663], ["O", 0.1916, 0.7627, 0.6555], ["Mg", 0.8852, 0.6636, 0.9344]]}, "run_times": ["r²SCAN and HSE06 on the channel's crystal in our DFT code (4 atoms): 11 s on 16 vCPUs (Intel Xeon).", "melt, quench and vibrations of the glass with PET-MAD, 6 runs (135 atoms): 2,556 to 2,738 s each on 4 vCPUs (AMD EPYC).", "r²SCAN relaxation of the glass in our DFT code, 6 runs (135 atoms): 140 to 1,741 s each on 16 vCPUs (AMD EPYC, Intel Xeon).", "levels of the glass in our DFT code, once with HSE06 and twice with dielectric-dependent PBE0, 6 runs (135 atoms): 454 to 996 s each on 16 vCPUs (AMD EPYC, Intel Xeon).", "melt and quench of the insulator on the channel with PET-MAD, 10 runs (313 atoms): 1,336 to 3,132 s each on 16 vCPUs (AMD EPYC).", "r²SCAN relaxation of the stack in our DFT code, 10 runs (403 atoms): 524 to 1,206 s each on 16 vCPUs (AMD EPYC, Intel Xeon)."]}